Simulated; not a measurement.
{"formula": "InAs", "space_group": "F-43m", "property": "the gap and the moments in a hybrid functional", "method": {"name": "a hybrid functional, starting from the crystal as relaxed in r²SCAN+rVV10", "program": "dft", "settings": {"hybrid": "r2SCAN0"}, "run_in": "r²SCAN0", "as_run": ["The DFT code calculated the crystal as relaxed in r²SCAN+rVV10, with no atom moved, in r²SCAN0, which has 25% exact exchange at every range, with the rest of exchange and correlation from r²SCAN."], "in_general": "Bands and any moments are made self-consistent in the hybrid from the ground state's magnetic order, with atoms held and without spin–orbit coupling. The less a crystal screens, the more exact exchange it needs. In our tests against 125 nonmagnetic solids' measured gaps, HSE06 was mostly nearer where PBE0 gave under 5 eV, which averaged 0.5 too wide. PBE0 was nearer above. Beyond 6.5 eV both fell short. The DFT code gives the levels and the moments, and our own scripts find the band edges among them."}, "notes": ["The DFT code calculated the crystal as relaxed in r²SCAN+rVV10, with no atom moved, in r²SCAN0, which has 25% exact exchange at every range, with the rest of exchange and correlation from r²SCAN."], "structure": {"cell": {"a": 6.083}, "sites": [["In", "4a", 0, 0, 0], ["As", "4c", 0.25, 0.25, 0.25]], "relaxed_in": "r²SCAN+rVV10", "starting_structure": "a measured one from the Crystallography Open Database"}, "values": {"band_gap_by_r²SCAN0_in_eV": 1.21}, "notes_on_the_results": {"notes": ["Band gap (r²SCAN0): 1.21 eV, direct, at Γ. r²SCAN+rVV10's own gap is 0.13 eV, and direct."]}, "run_times": {"this_calculation": ["r²SCAN0 single point (2 atoms, 7×7×7 k-mesh): 6 s on 16 vCPUs (Intel Xeon).", "r²SCAN0 single point with band energies, 2 runs (2 atoms, 7×7×7 k-mesh): 9 s (bands at 1 k-point) and 11 s (bands at 2 k-points) on 16 vCPUs (Intel Xeon).", "Together these used 6.9 vCPU-minutes."]}}